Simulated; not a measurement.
{"formula": "PdAuZnAl", "space_group": "P4mm", "property": "orbital make-up of the electronic states", "method": {"name": "r²SCAN, with Löwdin's projections of the states", "program": "our DFT code", "known_error": "In our tests on 61 crystals, our DFT code and VASP agreed within 0.05 eV on a centre and 1 point on a share nine times in ten, but another choice of orbitals often changes a share by 10 to 60% of itself, and typically moves a centre by 0.1 eV, or by 0.3 for an early metal's d and 0.7 for a metal's p."}, "notes": ["Our DFT code projects the states on free atoms' orbitals, made orthogonal by Löwdin's method, and our own script averages over energy, so counts and shares are approximate.", "A shell's centre is the mean energy of the middle 80% of its filled states, over all its element's atoms, and its marks are the means around their 10% and 90% points. Its count includes its share of the bonds, so a formally empty shell has one too.", "In our tests against measurement (in arXiv:1505.05245 and arXiv:2007.11150), r²SCAN put the d states of Zn and Cd 1.6 to 3.2 eV too high.", "Energies are from the Fermi level, and states are counted down to −12 eV, or −17 for Zn 3d and Al 3p. A shell may have gaps between its marks, so its centre is a mean and needn't be a level. Weight in a distant band can pull a mark far out, and the centre too.", "Densities of states are of both spins, and are converged to about 5%, except beside narrow peaks and in dips. Those at the Fermi level are averaged over about 0.1 eV, so beside a steep edge they take in its tail.", "These states are calculated without spin–orbit coupling, which would split Au 5d."], "caution": "Some of these results are doubtful; see the notes after them.", "values": {"filled_shells": {"Pd 4d": {"electrons_per_atom": 9.5, "centre_eV": -3.81, "lower_mark_eV": -5.9, "upper_mark_eV": -2.2}, "Au 5d": {"electrons_per_atom": 9.7, "centre_eV": -5.55, "lower_mark_eV": -7.4, "upper_mark_eV": -3.7}, "Zn 3d": {"electrons_per_atom": 10.0, "centre_eV": -7.79, "lower_mark_eV": -8.1, "upper_mark_eV": -6.8}, "Al 3p": {"electrons_per_atom": 2.5, "centre_eV": -4.58, "lower_mark_eV": -8.5, "upper_mark_eV": -0.8}}, "states_at_the_fermi_level_per_eV_per_atom": 0.26, "mean_states_per_eV_per_atom_in_ranges_from_the_fermi_level": {"−1.5 to 0 eV": 0.33, "−0.3 to 0 eV": 0.29, "0 to 0.3 eV": 0.26, "0 to 1.5 eV": 0.22}, "shares_at_the_fermi_level_percent": {"Al 3p": 28, "Pd 4d": 16, "Au 5d": 7, "Zn 3d": 1, "the rest": 49}, "states_at_the_fermi_level_per_eV_per_atom_of_its_element": {"Pd 4d": 0.17, "Au 5d": 0.071, "Zn 3d": 0.006, "Al 3p": 0.29}}, "structure": {"cell": {"a": 3.102, "c": 6.198}, "sites": [["Pd", "1a", 0, 0, 0], ["Au", "1a", 0, 0, 0.486], ["Zn", "1b", 0.5, 0.5, 0.7525], ["Al", "1b", 0.5, 0.5, 0.2242]], "relaxed_in": "r²SCAN", "starting_structure": "a calculated one from the Alexandria database"}, "ground_state": {"method": "r²SCAN", "program": "our DFT code", "energy_above_hull_meV_per_atom": 52, "magnetic_order": "none"}, "notes_on_the_results": {"notes": ["Within 1.5 eV of the Fermi level the density of states, per eV and atom and averaged over about 0.1 eV, is highest (0.40) at the lower end of that range. Within 1.5 eV of the Fermi level it is lowest (0.17) at +1.45 eV.", "The rest of the states lies in shells that aren't named, such as most elements' outer s, or in no orbital, as between the atoms. At the Fermi level it is so large that the named shells are a poor description. Most metals' empty p shells aren't projected on, so their neighbours' counts and shares take in part of that weight."]}, "run_times": {"this_property": ["Our DFT code, r²SCAN single point with density of states (4 atoms, 726 k-points, 4,851-point k-mesh for the density of states): 28 s on 4 vCPUs (AMD EPYC)."]}}